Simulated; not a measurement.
{"material": "amorphous SiO₂/largely crystalline HfO₂ with an oxide layer of 50% Ac and 50% Ce, at 3.6×10¹⁴ cations/cm²", "family": "thinner and thicker dipole layers between amorphous silica and largely crystalline hafnia", "design": {"dopant": "Ce", "codopant": "Ac", "share": 50, "cations": 4}, "added_cations_1e14_per_cm2": {"Ac": 1.81, "Ce": 1.81}, "method": "Learned potentials made this structure. NEP89 quenched the two films, and PET-MAD relaxed them, and then, with every mass set to 25 u, melted the middle of the stack at 5000 K, held it at 3200 K for 4.5 ps, cooled it to 1400 K in 9 ps and then to 100 K, and relaxed it. r²SCAN at 500 eV (PAW, Γ point, dipole correction) then relaxed it for up to 12 steps, towards 0.12 eV/Å. Atoms tagged 0 stayed where the potentials put them, and those tagged 2 moved as one body. The undoped stacks' and crystalline oxides' values were calculated beforehand in the DFT code, with the same PAW files. A threshold shift is the vacuum step of a blank, which is the same stack with a layer of HfO₂, less this stack's. The blank's layer has as many cations as this one. What HSE06 adds to the blank is taken from a blank with eight. No cell was tested for whether bonds still join the silica to the hafnia.", "check_against_measurements": "At this dose the method failed its check. With La, Al and Y, mean shifts from the blank were 0.165 V off, where predicting no shift gives 0.166, though the three came out in the measured order. From the stack with no layer, which wasn't the check's zero, they were 0.05 V off. The measured values were interpolated or scaled from other doses, and the other elements and quantities are unchecked at this one. No measured shift was compared for Ac. No measured shift was compared for Ce.", "limits": "There is no silicon channel, gate metal or fixed charge, and the layer was put at the interface by hand. The potentials have no explicit long-range electrostatics. PET-MAD's energies favour large dipoles more than r²SCAN's do, so it probably exaggerates differences between layers. The slab's free faces can set its gap. The melt's height is fixed by an assumed volume for each oxide, which the added thickness mostly repeats.", "note": "This is one small glass. Its step scatters from glass to glass by 0.6 to 1.2 V, depending on the layer, so only the mean of many is a prediction. A state's shares are as the DFT code divides it among the atoms, and another division would give other shares.", "zero_of_the_shifts": "The blank only adds HfO₂ to HfO₂, which should shift nothing, yet its vacuum step lies 0.21 ± 0.05 V from that of the stack with no layer, for an unknown cause. So the zero of these shifts is unsure by about that much, and those from the blank were mostly more negative than the measured ones.", "threshold_shift_of_all_cells_V": {"mean": -0.385, "standard_error": 0.079, "cells": 124, "mean_from_the_stack_with_no_layer": -0.179}, "r2SCAN": {"vacuum_step_hafnia_less_silica_eV": -1.677, "slab_gap_eV": 0.708, "highest_filled_state_shares": {"O": 0.94, "Si": 0.03, "Hf": 0.0, "Ce": 0.01, "Ac": 0.02}, "lowest_empty_state_shares": {"O": 0.04, "Si": 0.0, "Hf": 0.0, "Ce": 0.96, "Ac": 0.0}, "threshold_shift_V": 0.594, "largest_force_left_eV_per_angstrom": 1.53, "dopants": {"Ac": {"effective_coordination_number": 4.99, "oxygen_bond_angstrom": 2.486, "share_of_its_oxygens_on_Si": 0.73, "share_of_its_oxygens_on_Hf": 0.36}, "Ce": {"effective_coordination_number": 4.03, "oxygen_bond_angstrom": 2.221, "share_of_its_oxygens_on_Si": 0.3, "share_of_its_oxygens_on_Hf": 0.9}}, "Si_O_Si_bridges": 44, "oxygens_on_one_Si": 9, "O_O_bonds": 0}, "structure_from_the_learned_potentials": {"cell_angstrom": [10.5, 10.5, 28.0], "elements": "O O Si Si Si Si O Si O O O Si O O O O O O O O Si Si Si Si O O O O O O O Si O O O O O O Si O Si O O O Si Si Si Si O O Si Si Si O O O Si O O O O O O Si Si Si O O O O O O Hf O O O Hf O Hf O O Hf Hf O Hf O O O O Hf O Hf Hf O O O O O O O O O O O O O O O O Hf O O Hf Hf O Hf O O O O Hf Hf Hf O Hf Hf Hf Hf O O O O O O Hf O O O O Hf Hf O O Hf O Ce O Ac Ac O O O Ce O O", "tags": "01000011111001110101001001000010001001101101101111101111101100010011000011211122222122212221112211222121211111121222211212121221121122211211212111111111111", "positions_angstrom": [[1.488, 1.186, 6.943], [3.602, 1.284, 10.111], [5.208, 3.607, 6.287], [2.001, 6.512, 8.508], [0.108, 1.765, 7.638], [2.524, 10.424, 6.717], [0.402, 6.31, 11.366], [8.894, 2.687, 12.662], [4.845, 2.928, 11.523], [3.101, 1.854, 12.974], [7.372, 3.219, 12.494], [10.142, 4.735, 7.938], [2.964, 9.984, 8.236], [9.439, 10.111, 10.347], [4.493, 9.458, 10.201], [8.775, 1.068, 12.606], [0.076, 7.246, 5.144], [7.686, 2.856, 16.04], [6.92, 10.474, 6.156], [4.148, 9.751, 12.95], [5.449, 0.636, 6.49], [6.545, 5.991, 6.429], [4.514, 5.946, 11.53], [3.738, 6.014, 6.152], [5.057, 3.62, 7.904], [6.667, 3.962, 10.028], [7.717, 6.801, 5.673], [5.443, 2.107, 5.81], [2.614, 6.814, 5.32], [1.752, 9.341, 5.786], [2.405, 7.136, 9.871], [5.653, 4.68, 8.967], [9.348, 0.839, 7.128], [1.266, 7.563, 7.512], [7.376, 8.755, 11.025], [9.539, 5.99, 7.117], [3.376, 6.123, 7.737], [2.42, 8.357, 11.858], [9.427, 6.098, 10.502], [9.103, 8.836, 6.259], [4.079, 8.864, 11.652], [0.297, 1.878, 9.25], [10.342, 3.314, 7.157], [2.039, 3.021, 10.956], [6.204, 3.768, 11.563], [9.23, 7.217, 6.073], [3.404, 2.229, 11.425], [9.285, 2.879, 15.635], [4.615, 5.399, 10.005], [9.345, 4.86, 9.399], [0.631, 2.243, 10.791], [4.172, 0.146, 9.115], [1.905, 6.866, 11.37], [8.372, 5.97, 11.69], [9.266, 7.51, 9.676], [9.963, 9.248, 12.882], [9.769, 10.478, 11.88], [7.96, 9.428, 8.353], [9.932, 3.103, 11.485], [3.672, 9.233, 17.058], [6.523, 4.466, 5.861], [3.907, 4.44, 5.724], [3.986, 0.092, 5.97], [8.421, 8.922, 9.836], [1.427, 7.761, 5.895], [8.323, 10.082, 6.926], [5.644, 5.109, 12.394], [4.951, 7.476, 11.767], [5.176, 6.732, 5.962], [1.083, 5.178, 8.548], [6.45, 5.825, 8.08], [5.37, 0.556, 8.109], [9.728, 0.786, 17.716], [1.028, 1.854, 17.958], [7.534, 4.206, 21.034], [7.545, 8.288, 16.675], [6.15, 1.442, 16.555], [0.663, 9.734, 17.382], [7.535, 7.987, 22.413], [0.54, 6.74, 20.832], [4.035, 4.212, 21.044], [5.786, 5.323, 21.317], [4.033, 7.99, 22.419], [9.033, 6.417, 15.02], [5.785, 0.079, 21.326], [0.535, 4.211, 21.043], [9.285, 1.441, 22.806], [9.137, 2.513, 18.648], [2.284, 1.446, 22.813], [4.035, 2.742, 22.437], [5.785, 1.443, 22.803], [8.672, 6.627, 17.016], [7.509, 3.89, 18.76], [2.385, 4.029, 19.026], [2.285, 9.138, 22.85], [2.285, 3.891, 22.856], [5.702, 10.087, 19.288], [2.281, 7.607, 18.981], [9.281, 3.886, 22.855], [0.538, 9.465, 21.033], [4.027, 1.493, 20.85], [5.777, 10.211, 15.665], [2.283, 6.696, 22.797], [6.15, 2.422, 18.367], [7.533, 1.488, 20.848], [9.319, 4.973, 19.162], [7.295, 5.179, 17.221], [5.615, 4.626, 19.296], [4.217, 4.621, 15.673], [7.439, 9.207, 18.649], [5.334, 2.488, 14.982], [4.023, 6.741, 20.833], [0.425, 8.173, 18.709], [0.537, 7.988, 22.418], [5.787, 9.134, 22.845], [2.285, 0.084, 21.331], [7.535, 9.461, 21.027], [7.724, 0.326, 17.424], [9.404, 3.34, 14.062], [4.033, 9.466, 21.033], [3.958, 8.63, 19.032], [0.535, 2.741, 22.438], [4.24, 3.11, 19.092], [9.286, 6.691, 22.785], [0.37, 3.684, 18.55], [9.285, 5.322, 21.317], [2.284, 5.328, 21.322], [5.509, 8.374, 16.218], [9.832, 1.382, 15.778], [5.788, 3.888, 22.856], [1.852, 4.044, 14.654], [5.605, 7.81, 18.171], [5.783, 6.694, 22.784], [0.537, 1.493, 20.851], [7.535, 2.739, 22.434], [2.385, 1.025, 15.426], [9.306, 10.066, 19.274], [9.284, 9.132, 22.843], [2.966, 5.793, 12.024], [3.287, 2.693, 14.825], [9.286, 0.078, 21.326], [10.138, 3.981, 16.563], [7.533, 6.735, 20.829], [2.457, 0.449, 17.388], [2.637, 10.338, 19.273], [0.76, 5.794, 15.045], [3.924, 1.935, 17.402], [1.86, 9.804, 13.824], [7.755, 7.722, 13.092], [5.902, 6.982, 14.834], [0.696, 0.842, 11.697], [1.577, 7.495, 14.483], [6.065, 4.724, 15.184], [0.233, 6.765, 17.221], [8.897, 7.692, 18.753]]}, "structure_after_r2SCAN": {"cell_angstrom": [10.5, 10.5, 28.0], "elements": "O O Si Si Si Si O Si O O O Si O O O O O O O O Si Si Si Si O O O O O O O Si O O O O O O Si O Si O O O Si Si Si Si O O Si Si Si O O O Si O O O O O O Si Si Si O O O O O O Hf O O O Hf O Hf O O Hf Hf O Hf O O O O Hf O Hf Hf O O O O O O O O O O O O O O O O Hf O O Hf Hf O Hf O O O O Hf Hf Hf O Hf Hf Hf Hf O O O O O O Hf O O O O Hf Hf O O Hf O Ce O Ac Ac O O O Ce O O", "tags": "01000011111001110101001001000010001001101101101111101111101100010011000011211122222122212221112211222121211111121222211212121221121122211211212111111111111", "positions_angstrom": [[1.488, 1.186, 6.943], [3.488, 1.176, 10.156], [5.208, 3.607, 6.287], [2.001, 6.512, 8.508], [0.108, 1.765, 7.638], [2.524, 10.424, 6.717], [0.348, 6.239, 11.335], [8.975, 2.773, 12.444], [5.054, 2.643, 11.392], [3.19, 1.852, 13.003], [7.489, 3.382, 12.474], [10.142, 4.735, 7.938], [2.964, 9.984, 8.236], [9.556, 10.109, 10.231], [4.639, 9.438, 10.116], [8.738, 1.183, 12.346], [0.076, 7.246, 5.144], [7.906, 2.75, 15.774], [6.92, 10.474, 6.156], [4.268, 9.674, 12.883], [5.449, 0.636, 6.49], [6.545, 5.991, 6.429], [4.476, 5.899, 11.502], [3.738, 6.014, 6.152], [5.057, 3.62, 7.904], [6.712, 4.009, 10.012], [7.717, 6.801, 5.673], [5.443, 2.107, 5.81], [2.614, 6.814, 5.32], [1.752, 9.341, 5.786], [2.323, 6.941, 9.969], [5.653, 4.68, 8.967], [9.348, 0.839, 7.128], [1.266, 7.563, 7.512], [7.441, 8.858, 10.984], [9.539, 5.99, 7.117], [3.376, 6.123, 7.737], [2.527, 8.478, 11.634], [9.418, 6.088, 10.449], [9.103, 8.836, 6.259], [4.197, 8.838, 11.545], [0.398, 1.876, 9.23], [10.342, 3.314, 7.157], [2.164, 3.048, 10.994], [6.231, 3.726, 11.524], [9.23, 7.217, 6.073], [3.5, 2.165, 11.452], [9.489, 2.782, 15.344], [4.559, 5.296, 10.0], [9.31, 4.852, 9.359], [0.765, 2.29, 10.737], [4.172, 0.146, 9.115], [1.838, 6.905, 11.556], [8.31, 5.976, 11.598], [9.28, 7.504, 9.63], [9.895, 9.37, 12.82], [9.761, 10.547, 11.755], [7.96, 9.428, 8.353], [10.04, 3.205, 11.32], [3.827, 8.984, 16.676], [6.523, 4.466, 5.861], [3.907, 4.44, 5.724], [3.986, 0.092, 5.97], [8.489, 8.933, 9.788], [1.427, 7.761, 5.895], [8.323, 10.082, 6.926], [5.511, 4.953, 12.392], [5.017, 7.403, 11.663], [5.176, 6.732, 5.962], [1.083, 5.178, 8.548], [6.45, 5.825, 8.08], [5.37, 0.556, 8.109], [9.976, 0.629, 17.331], [1.283, 1.683, 17.661], [7.732, 3.95, 20.588], [7.708, 8.074, 16.329], [6.385, 1.264, 16.141], [0.865, 9.578, 16.88], [7.732, 7.731, 21.967], [0.737, 6.484, 20.385], [4.232, 3.956, 20.597], [5.983, 5.067, 20.871], [4.23, 7.734, 21.972], [8.985, 6.085, 14.699], [5.982, -0.177, 20.879], [0.732, 3.955, 20.597], [9.482, 1.185, 22.36], [9.361, 2.319, 18.299], [2.481, 1.19, 22.367], [4.232, 2.486, 21.991], [5.982, 1.187, 22.357], [8.894, 6.441, 16.707], [7.741, 3.629, 18.348], [2.536, 4.081, 18.606], [2.482, 8.882, 22.404], [2.482, 3.635, 22.41], [5.906, 9.831, 18.816], [2.45, 7.261, 18.482], [9.478, 3.63, 22.409], [0.735, 9.209, 20.587], [4.224, 1.237, 20.404], [6.006, 10.034, 15.322], [2.481, 6.44, 22.35], [6.286, 2.29, 17.929], [7.731, 1.232, 20.402], [9.525, 4.814, 18.711], [7.508, 5.016, 16.916], [5.885, 4.574, 18.856], [4.705, 4.134, 16.485], [7.677, 9.042, 18.238], [5.518, 2.38, 14.623], [4.22, 6.485, 20.386], [0.655, 8.013, 18.23], [0.734, 7.732, 21.972], [5.984, 8.878, 22.399], [2.482, -0.172, 20.885], [7.732, 9.205, 20.581], [7.967, 0.18, 17.024], [9.679, 3.338, 13.819], [4.23, 9.209, 20.587], [4.112, 8.275, 18.672], [0.732, 2.485, 21.992], [4.426, 3.318, 18.358], [9.483, 6.435, 22.339], [0.59, 3.513, 18.198], [9.482, 5.066, 20.871], [2.482, 5.072, 20.876], [5.624, 8.213, 15.927], [10.021, 1.282, 15.407], [5.985, 3.632, 22.41], [2.336, 4.187, 14.74], [5.734, 7.505, 17.801], [5.98, 6.438, 22.338], [0.734, 1.237, 20.404], [7.732, 2.483, 21.988], [2.376, 0.898, 15.198], [9.539, 9.884, 18.834], [9.481, 8.876, 22.397], [2.972, 5.803, 12.091], [3.504, 2.53, 14.915], [9.484, -0.178, 20.88], [10.36, 3.854, 16.248], [7.73, 6.479, 20.383], [2.667, 0.206, 17.056], [2.722, 9.938, 18.88], [0.717, 5.541, 14.403], [4.108, 1.69, 16.908], [1.836, 9.792, 13.547], [7.793, 7.771, 12.979], [5.818, 6.732, 14.634], [0.717, 0.901, 11.681], [1.331, 7.144, 13.244], [6.231, 4.604, 15.124], [0.411, 6.758, 16.611], [9.161, 7.523, 18.396]]}, "run_times": ["melt and quench of 2 cells with the learned potential PET-MAD, 64 runs (155 atoms): 1,849 to 4,348 s each on 4 vCPUs (AMD EPYC, Intel Xeon).", "r²SCAN relaxation, 128 runs (155 atoms): 403 to 8,822 s each on 16 vCPUs (AMD EPYC, Intel Xeon).", "HSE06 single point, 4 runs (155 atoms): 722 to 1,228 s each on 16 vCPUs (AMD EPYC, Intel Xeon)."]}